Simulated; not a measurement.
{"material": "amorphous Sb₄₃S₅₇", "nominal_atomic_percent": {"S": 57.0, "Sb": 43.0}, "how_its_cells_were_made": "A learned potential (a NEP) cooled 6 melts of about 100 atoms (starting temperature 1200 K) at 0.7 K/ps, under 0.3 GPa, and another, PET-MAD, annealed them. VASP, in r²SCAN+rVV10 without spin, then relaxed each glass's atoms and volume at 0 K. The melts were cooled under a load, which was chosen to bring six trial glasses near their measured densities. So fast a quench leaves more disorder than a real glass has, and the composition may really crystallise or unmix.", "cell": "Number 3 of 6. One cell's values scatter about the glass's.", "atoms_in_the_cell": {"S": 56, "Sb": 42}, "structure": {"method": "A learned potential's quench, last relaxed in r²SCAN+rVV10 by our DFT code.", "cubic_cell_side_angstrom": 14.04, "positions_angstrom": {"S": [[8.47, 3.49, 4.66], [5.6, 7.57, 4.82], [13.1, 5.61, 10.28], [3.93, 5.87, 2.11], [10.05, 8.17, 10.45], [12.89, 11.71, 5.4], [4.71, 12.19, 12.76], [10.52, 10.36, 2.99], [8.12, 11.96, 12.23], [2.1, 6.21, 5.16], [10.06, 3.58, 1.69], [2.86, 8.23, 7.83], [8.94, 8.79, 0.19], [7.29, 8.17, 8.1], [9.99, 0.13, 0.2], [4.21, 0.24, 5.75], [5.03, 11.05, 9.01], [7.5, 6.57, 2.17], [0.28, 2.89, 8.59], [9.31, 1.63, 7.37], [4.15, 2.86, 8.63], [7.65, 12.15, 1.57], [4.47, 1.9, 12.12], [13.28, 1.7, 1.25], [7.38, 13.78, 4.7], [12.07, 10.96, 11.6], [1.33, 7.85, 1.51], [1.75, 10.08, 12.84], [6.18, 8.75, 11.56], [8.55, 10.71, 5.6], [13.1, 8.86, 8.71], [11.06, 5.8, 13.12], [3.11, 11.06, 5.51], [6.44, 3.26, 1.53], [1.56, 7.07, 11.76], [11.08, 0.55, 3.73], [13.34, 12.23, 1.68], [8.46, 2.82, 12.44], [4.66, 0.11, 2.02], [9.15, 7.51, 5.04], [12.51, 0.3, 10.83], [9.63, 12.5, 9.04], [2.4, 13.47, 8.36], [13.64, 3.52, 5.19], [4.84, 9.47, 1.8], [12.85, 7.16, 4.59], [1.26, 13.37, 12.94], [5.73, 5.42, 12.73], [7.23, 4.62, 7.72], [4.71, 6.22, 9.8], [2.29, 2.41, 3.6], [0.47, 2.83, 12.31], [6.66, 0.53, 9.65], [12.57, 0.38, 7.23], [10.96, 6.0, 7.55], [12.4, 9.0, 0.34]], "Sb": [[12.93, 10.38, 3.28], [5.15, 10.2, 6.6], [3.14, 7.87, 3.34], [13.35, 6.5, 7.98], [5.87, 12.41, 3.27], [12.16, 12.27, 9.51], [2.74, 11.85, 0.18], [7.16, 12.41, 6.75], [0.76, 1.18, 10.41], [10.92, 13.23, 5.78], [11.97, 2.81, 7.63], [6.86, 8.81, 3.05], [2.59, 5.15, 10.61], [2.89, 8.03, 13.66], [7.33, 9.93, 9.85], [8.43, 2.06, 2.67], [10.88, 5.79, 5.08], [1.76, 13.95, 6.02], [1.24, 11.4, 9.06], [12.41, 8.54, 11.15], [1.31, 9.77, 6.66], [7.58, 13.84, 13.73], [11.37, 3.89, 10.45], [5.84, 5.34, 3.54], [10.68, 2.39, 13.59], [7.16, 2.48, 6.5], [4.76, 5.05, 7.65], [9.44, 8.88, 7.06], [1.43, 1.48, 0.1], [13.44, 0.16, 3.17], [3.29, 9.45, 9.96], [10.72, 7.33, 1.04], [4.58, 1.76, 3.89], [9.1, 0.73, 9.72], [9.4, 5.95, 11.28], [6.43, 10.5, 13.43], [0.41, 5.41, 3.69], [1.78, 2.82, 6.14], [3.75, 4.05, 13.08], [5.96, 2.81, 10.38], [7.7, 4.72, 13.99], [10.57, 10.71, 0.52]]}}, "density": {"method": "The volume that VASP's r²SCAN+rVV10 gave after the learned potential's quench.", "known_error": "It was about 4% under the measured density in 32 chalcogenide glasses and films.", "g_per_cm3": 4.15}, "thermal_conductivity": {"method": "Calculated by the harmonic theory of Allen and Feldman, in r²SCAN+rVV10 without spin, by our plane-wave PAW DFT code. That relaxed the cell's atoms again at its volume, to 0.003 eV/Å, and found its force constants by perturbation theory, at 300 eV and Γ. They were interpolated to 4×4×4 wavevectors, with the long-ranged forces of the Born charges. A mode's diffusivity sums its couplings to the others by the heat flux, and we gave that sum's delta function a Gaussian's standard deviation of 0.45 meV, which is four spacings of the lower half of the modes. The modes have Bose–Einstein statistics, and the structure is frozen at every temperature. Anharmonicity, the long free paths of sound waves, any electrons' heat and a film's interfaces are left out.", "known_error": "It usually reads low, and it failed its check on changes. For about 35 chalcogenide glasses and films at room temperature, it gave a median of about 0.75 of the measured value, and 0.6 to 1.15 for eight in ten. Most bulk selenides read about 0.7, as did Ge₂Sb₂Te₅, the best-measured film, while one laboratory's films and two Te-rich glasses mostly read high. It followed the changes among bulk Ge–Ga–Se glasses, but among like tellurides it did worse than assuming none. Other temperatures are unchecked, and many such glasses soften or crystallise below 600 K.", "at_300_k_w_per_m_k": 0.196, "along_x_y_and_z_at_300_k_w_per_m_k": [0.178, 0.197, 0.214], "by_temperature_w_per_m_k": {"100 K": 0.158, "150 K": 0.177, "200 K": 0.187, "250 K": 0.193, "300 K": 0.196, "400 K": 0.2, "500 K": 0.202, "600 K": 0.203}}, "dielectric_response": {"method": "Perturbation theory in r²SCAN+rVV10 by our DFT code, on one shifted k-point, with the ions' part from the harmonic modes at Γ. One soft mode can dominate that part in a cell.", "known_error": "These weren't checked against measurements, and defect levels in a quenched cell's gap can inflate them. In 99 chalcogenide cells the electronic constant was a median 6% above that of a method in VASP, and the static one 9%.", "electronic_dielectric_constant": 8.53, "static_dielectric_constant": 18.7, "mean_born_charges_e": {"S": -2.08, "Sb": 2.77}}, "run_times": ["r²SCAN+rVV10 relaxation, perturbation theory with a field and Allen–Feldman sums in our DFT code (98 atoms): 604 s on 16 vCPUs (AMD EPYC)."]}